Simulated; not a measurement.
{"formula": "Pd5Si", "space_group": "Cm", "property": "relaxed structure and formation energy", "method": {"name": "r²SCAN", "program": "dft", "known_error": "On alloys and other crystals with few anions or none in our tests, it missed measured formation enthalpies by 0.05 eV per atom and volumes by 1.5% on average. Its competing phases and elements may have used any of our builds. Put on one zero, their energies agreed within 0.13 meV per atom in nine of ten, but about one magnetic run in fifty ended in another state."}, "notes": ["A learned potential took the relaxation's first steps, and DFT finished it. No distortion of lower symmetry was looked for, except any that an order of spins or orbitals brings, so the crystal may be unstable against one.", "The hull is built from a list of measured and predicted phases of these elements, in the same method. Most of those were relaxed by a learned potential and then loosely by DFT, which in a few left the potential's cell as it was.", "In our tests the cohesive energies of 22 transition metals missed by 0.4 eV per atom on average, and a compound carries its elements' errors in proportion.", "The states at the Fermi level are averaged over about 0.1 eV.", "A label such as Pd1 counts that element's sites, in the structure's order.", "The formation energy is relative to fcc Pd (ferromagnetic in r²SCAN, unlike the real metal; the moments lower that metal by about 10 meV per Pd atom) and diamond Si."], "structure": {"cell": {"a": 8.92, "b": 4.21, "c": 5.393, "beta": 120.06}, "sites": [["Pd", "2a", 0, 0, 0], ["Pd", "2a", 0.0621, 0, 0.537], ["Pd", "2a", 0.3315, 0, 0.1029], ["Pd", "2a", 0.4029, 0, 0.6532], ["Pd", "2a", 0.6985, 0, 0.3325], ["Si", "2a", 0.6999, 0, 0.8006]], "relaxed_in": "r²SCAN", "before_relaxation": {"source": "a calculated one from the Alexandria database", "space_group": "Cm", "cell": {"a": 9.015, "b": 4.267, "c": 5.439, "beta": 120.56}, "sites": [["Pd", "2a", 0, 0, 0], ["Pd", "2a", 0.0624, 0, 0.5386], ["Pd", "2a", 0.3332, 0, 0.1062], ["Pd", "2a", 0.4025, 0, 0.6544], ["Pd", "2a", 0.699, 0, 0.3316], ["Si", "2a", 0.6999, 0, 0.8076]]}}, "values": {"formation_energy_eV_per_atom": -0.35, "energy_above_hull_meV_per_atom": 63, "cohesive_energy_eV_per_atom": 4.55, "band_gap_eV": 0.0, "states_at_fermi_level_per_eV_per_atom": 0.51, "unenhanced_sommerfeld_coefficient_mJ_per_K2_per_mol_of_atoms": 1.21, "density_g_per_cm3": 10.61, "volume_Å3_per_atom": 14.61, "magnetic_order": "none", "dimensions_of_bonding": 3, "is_polar": true, "nearest_neighbours_Å": {"Pd–Si": 2.33}, "neighbours": {"Pd1": "1 Si at 2.33 Å and 9 Pd at 2.66 to 2.81 Å", "Pd2": "2 Si at 2.49 Å and 11 Pd at 2.66 to 3.05 Å", "Pd3": "2 Si at 2.56 Å and 11 Pd at 2.71 to 3.05 Å", "Pd4": "1 Si at 2.35 Å and 9 Pd at 2.66 to 2.80 Å", "Pd5": "2 Si at 2.52 and 2.88 Å and 10 Pd at 2.75 to 2.97 Å", "Si": "8 Pd (7 at 2.33 to 2.56 and 1 at 2.88 Å)"}, "lowest_mixture_of_other_formulas": [{"formula": "Pd9Si2", "space_group": "Pnma", "share_of_atoms": 0.917, "formation_energy_eV_per_atom": -0.451, "structure_is_from": "the Materials Project"}, {"formula": "Pd", "share_of_atoms": 0.083}], "energy_above_that_mixture_meV_per_atom": 63}, "measured": ["Measured on Pd5Si (monoclinic, P21): density 10.76 g/cm³ (calculated from X-ray cell)."], "notes_on_the_results": {"notes": ["Another structure of this formula, one built by analogy with a form of Pd₅Ge, in space group C2/m, lies 54 meV per atom below the crystal. That structure has a formation energy of −0.404 eV per atom and 14.5 Å³ per atom, and is listed with 12 atoms in its primitive cell. On its own mesh of k-points, that structure's gap is zero in r²SCAN.", "No lower state came from starting with parallel spins."]}, "run_times": {"relaxation_and_ground_state": ["The learned potential PET-MAD, first guess at the structure, which DFT may not use (6 atoms): 10 s on 4 vCPUs (AMD EPYC).", "r²SCAN single point, 5 runs (6 atoms): from 13 s (120 k-points, spin-polarised) to 40 s (1,080 k-points) on 4 vCPUs (AMD EPYC), summing to 2.0 min.", "r²SCAN relaxation, 2 runs (6 atoms): 14 s (420 k-points, 7 steps) and 17 s (1,080 k-points, 5 steps) on 16 vCPUs (AMD EPYC).", "r²SCAN single point with band energies (6 atoms, 480 k-points, bands at 677 k-points): 21 s on 16 vCPUs (AMD EPYC).", "Together these used 23 vCPU-minutes."]}}